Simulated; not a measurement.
{"formula": "PbCl2", "space_group": "Pnma", "property": "relaxed structure and ground state", "method": {"name": "revPBE+D3", "program": "dft", "in_general": "The crystal is relaxed with density functional theory in a plane-wave PAW code, using revPBE+D3, with spin. That is revPBE, a GGA functional, with the D3(BJ) correction for dispersion forces. DFT starts from a learned potential's guess (PET-MAD or PET-OMat) where that lies near the starting structure, and from the starting structure too where the guess goes far. A few collinear magnetic orders are tried wherever a moment survives, and the relaxation keeps the starting symmetry unless such an order lowers it. All this is at 0 K, for perfectly ordered crystals, without zero-point energy, spin–orbit coupling or a Hubbard U.", "caveats": ["Spin–orbit coupling, which is left out, may narrow this gap. In our tests on 186 insulators with lead, pooled over methods from PBE and r²SCAN to hybrids and G₀W₀, it took 0.3 eV off the gap in the median, and up to 1.4."]}, "structure": {"cell": {"a": 7.58, "b": 4.559, "c": 9.083}, "sites": [["Pb", "4c", 0.237, 0.25, 0.0954], ["Cl", "4c", 0.0188, 0.25, 0.8375], ["Cl", "4c", 0.1425, 0.25, 0.4231]], "relaxed_in": "revPBE+D3", "starting_structure": "a measured one from the Crystallography Open Database", "before_relaxation": {"space_group": "Pnma", "cell": {"a": 7.608, "b": 4.525, "c": 9.03}, "sites": [["Pb", "4c", 0.2383, 0.25, 0.0956], ["Cl", "4c", 0.0232, 0.25, 0.837], ["Cl", "4c", 0.139, 0.25, 0.4258]]}}, "values": {"volume_Å3_per_atom": 26.16, "density_g_per_cm3": 5.88, "formation_energy_eV_per_atom": -1.334, "band_gap_eV": 3.91, "least_direct_gap_eV": 4.04, "magnetic_order": "none"}, "measured": ["Measured at an unlisted temperature: a = 7.608 Å, b = 4.525 Å and c = 9.030 Å (Wyckoff, Crystal Structures, volume 1, 1963; COD 9009195). The relaxed volume is 1.0% larger. In the measured cell, the relaxed fractional coordinates put every atom within 0.04 Å of its measured place."], "notes_on_the_results": {"notes": ["Relaxed PbCl₂: space group Pnma, 12 atoms in the primitive cell, 26.16 Å³ per atom, 5.88 g/cm³", "Neighbours: Pb has 7 Cl at 2.87 to 3.08 Å [2 more Cl at 3.67 Å]. Cl1 has 3 Pb (1 at 2.87 and 2 at 3.05 Å). Cl2 has 4 Pb (2 at 2.91, 1 at 3.06 and 1 at 3.08 Å).", "Formation energy: −1.334 eV per atom, from fcc Pb (space group Fm-3m) and Cl₂ molecules.", "Magnetism: no moments survive from a start with parallel spins.", "Band gap (revPBE+D3): 3.91 eV, indirect, from a point near k = (0, 0.5, 0.17) to a point near k = (0.38, 0.27, 0.02). The least direct gap is 4.04 eV, at a point near k = (0.33, 0.3, 0). Spin–orbit coupling, which is left out, may narrow this gap. In our tests on 186 insulators with lead, pooled over methods from PBE and r²SCAN to hybrids and G₀W₀, it took 0.3 eV off the gap in the median, and up to 1.4. Here k is in the reciprocal axes of the conventional cell."]}, "run_times": {"this_calculation": ["revPBE+D3 single point (12 atoms, 45 k-points, spin-polarised): 10 s on 4 vCPUs (AMD EPYC).", "revPBE+D3 relaxation (12 atoms, 45 k-points, 7 steps): 20 s on 4 vCPUs (AMD EPYC).", "revPBE+D3 relaxation (12 atoms, 120 k-points, 2 steps): 6 s on 16 vCPUs (AMD EPYC).", "revPBE+D3 single point with band energies, 4 runs (12 atoms, 45 k-points): from 9 s (bands at 42 k-points) to 19 s (bands at 69 k-points) on 4 vCPUs (AMD EPYC), summing to 55 s.", "s-dftd3, D3 dispersion energies at several volumes (12 atoms): 1 s on 4 vCPUs (AMD EPYC).", "Together these used 7.3 vCPU-minutes."]}}